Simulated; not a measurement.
{"formula": "Ti2Pd3Sb", "space_group": "C2/m", "property": "a calculation that gave no result", "of": {"calculation": "magnetocrystalline anisotropy", "settings": {"functional": "r2SCAN", "self-consistent": false}}, "method": {"name": "magnetocrystalline anisotropy, for the crystal as relaxed in r²SCAN", "program": "dft"}, "notes": ["The remaining notes are on the crystal's structure and ground state.", "r²SCAN can give a metal moments that are too large, or that the real one lacks, and can choose the wrong order."], "caution": "The crystal's structure or ground state is in some doubt; see the notes after the results.", "structure": {"cell": {"a": 8.772, "b": 4.049, "c": 11.489, "beta": 106.09}, "sites": [["Ti", "2a", 0, 0, 0], ["Ti", "2c", 0, 0, 0.5], ["Ti", "4i", 0.3318, 0, 0.34], ["Pd", "4i", 0.0052, 0, 0.7416], ["Pd", "4i", 0.3297, 0, 0.0819], ["Pd", "4i", 0.338, 0, 0.5742], ["Sb", "4i", 0.3381, 0, 0.8304]], "relaxed_in": "r²SCAN", "starting_structure": "a calculated one from the Alexandria database"}, "ground_state": {"method": "r²SCAN", "program": "dft", "energy_above_hull_meV_per_atom": 112, "magnetic_order": "ferromagnetic", "kind_of_order_is_decided_in_this_method": false}, "notes_on_the_results": {"notes": ["The anisotropy is not settled, since the spins' response to spin–orbit coupling comes out unstable. An unstable response may be the method's fault, or the calculated collinear order may be no minimum.", "The remaining notes are on the crystal's structure and ground state.", "The magnetic order is undecided, since the lowest states are too close to rank with confidence."]}, "run_times": {"this_calculation": ["r²SCAN single point with force-theorem magnetic anisotropy, stopped by an error, 3 runs (12 atoms, 225 k-points, spin-polarised): 1.7 to 5.0 min each on 16 vCPUs (Intel Xeon), summing to 8.5 min."]}}